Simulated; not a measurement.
{"formula": "SrSnOTe", "space_group": "Pnma", "property": "band gap under pressure", "method": {"name": "r²SCAN+rVV10, from cells of slightly less and more volume with the shape and atoms relaxed, at 0 K", "program": "dft", "known_error": "In our tests of r²SCAN on nine mostly stiff crystals without moments, the gap's dE/d ln V was on average 1.0 eV from the measured one and its dE/dP 7 meV per GPa, though a soft crystal's error per GPa can be many times that."}, "notes": ["The slopes leave out spin–orbit coupling, which can change them.", "The remaining notes are on the crystal's structure and ground state.", "The gap in r²SCAN+rVV10 is typically 20 to 30% too narrow, by our tests."], "caution": "The crystal's structure or ground state is in some doubt; see the notes after the results.", "values": {"gap_slope_with_pressure_meV_per_GPa": 109, "gap_slope_with_log_volume_eV": -3.16, "least_direct_gap_slope_with_log_volume_eV": -2.56, "hydrostatic_bulk_modulus_GPa": 29.1}, "structure": {"cell": {"a": 8.511, "b": 4.299, "c": 11.291}, "sites": [["Sr", "4c", 0.1631, 0.25, 0.0574], ["Sn", "4c", 0.0646, 0.25, 0.7301], ["O", "4c", 0.4727, 0.25, 0.6046], ["Te", "4c", 0.1603, 0.25, 0.3573]], "relaxed_in": "r²SCAN+rVV10", "starting_structure": "a calculated one from the Open Quantum Materials Database"}, "ground_state": {"method": "r²SCAN+rVV10", "program": "dft", "energy_above_hull_meV_per_atom": 57, "band_gap_eV": 1.29, "band_gap_with_spin_orbit_eV": 1.24, "magnetic_order": "none"}, "notes_on_the_results": {"notes": ["With 2% less and more volume (steps of 0.02 in ln V), and the shape and atoms relaxed, the pressure changes by +0.63 and −0.53 GPa, which is a bulk modulus of 29.1 GPa. Each 1% of volume changes a by 0.85%, b by 0.07% and c by 0.08%.", "The r²SCAN+rVV10 gap changes by +64 meV when squeezed and by −63 meV when stretched, so dE/d ln V is −3.16 eV and dE/dP is 108.6 meV per GPa.", "The least direct gap changes by +51 meV when squeezed and by −51 meV when stretched, so its dE/d ln V is −2.56 eV and its dE/dP is 88.1 meV per GPa.", "The remaining notes are on the crystal's structure and ground state.", "The crystal's relaxation moved far from the starting structure."]}, "run_times": {"this_property": ["r²SCAN+rVV10 relaxation in a fixed cell, 8 runs (16 atoms, 108 k-points): from 13 s (3 steps) to 39 s (5 steps) on 16 vCPUs, summing to 2.7 min.", "r²SCAN+rVV10 single point with band energies, 3 runs (16 atoms, 30 k-points, bands at 29 k-points): 6 to 13 s each on 16 vCPUs, summing to 30 s.", "Together these used 51 vCPU-minutes."]}}